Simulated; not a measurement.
{"formula": "CaMn2AsO4", "space_group": "C2", "property": "relaxed structure and formation energy", "method": {"name": "r²SCAN+U (U = 1.7 eV on Mn)", "program": "dft", "known_error": "On oxides and halides with a U in our tests, it missed measured formation enthalpies by 0.03 eV per atom and volumes by 1% on average. Its competing phases and elements may have used any of our builds. Put on one zero, their energies agreed within 0.13 meV per atom in nine of ten, but about one magnetic run in fifty ended in another state."}, "notes": ["The hull is built from a list of measured and predicted phases of these elements, in the same method. Most of those were relaxed by a learned potential and then loosely by DFT, which in a few left the potential's cell as it was.", "The energies of the metals with a U, and of O₂, F₂ and Cl₂, each have a shift that is fitted to measured formation enthalpies.", "A label such as Mn1 counts that element's sites, in the structure's order.", "The formation energy is relative to fcc Ca, Mn's fitted energy, black As (not its usual form) and O₂'s fitted energy.", "Our list of phases has no other structure of this formula, so none was compared.", "Its gap is called direct or indirect in the zone of the magnetic cell, which is twice as large as the crystal's primitive cell and folds its bands.", "In our tests on oxides, the gap in r²SCAN with a U missed measured ones by 0.5 eV on average, and was about as often too wide as too narrow.", "r²SCAN+U can choose the wrong magnetic order, or give one to a crystal that really has none."], "structure": {"cell": {"a": 8.593, "b": 9.77, "c": 6.273, "beta": 124.76}, "sites": [["Ca", "4c", 0.2481, 0, 0.2799], ["Mn", "4c", 0.015, 0.7102, 0.2649], ["Mn", "4c", 0.1924, 0.4115, 0.1615], ["As", "4c", 0.0659, 0.2069, 0.7438], ["O", "4c", 0.0206, 0.4953, 0.2598], ["O", "4c", 0.0864, 0.0256, 0.8149], ["O", "4c", 0.196, 0.7312, 0.6669], ["O", "4c", 0.1983, 0.7614, 0.1526]], "relaxed_in": "r²SCAN+U (U = 1.7 eV on Mn)", "before_relaxation": {"source": "a calculated one from the Alexandria database", "space_group": "C2/c", "cell": {"a": 8.831, "b": 8.925, "c": 6.54, "beta": 126.15}, "sites": [["Ca", "4c", 0.25, 0.25, 0], ["Mn", "4a", 0, 0, 0], ["Mn", "4d", 0.25, 0.25, 0.5], ["As", "4b", 0, 0.5, 0], ["O", "8f", 0.0202, 0.2561, 0.5207], ["O", "8f", 0.209, 0.0095, 0.3902]]}}, "values": {"formation_energy_eV_per_atom": -1.998, "energy_above_hull_meV_per_atom": 163, "band_gap_eV": 1.51, "gap_is_direct": false, "least_direct_gap_eV": 1.82, "density_g_per_cm3": 4.43, "volume_Å3_per_atom": 13.52, "magnetic_order": "antiferromagnetic", "kind_of_order_is_decided_in_this_method": true, "net_moment_μB_per_formula_unit": 0.0, "dimensions_of_bonding": 3, "is_polar": true, "nearest_neighbours_Å": {"As–O": 1.81, "Mn–O": 2.0, "Ca–O": 2.29}, "neighbours": {"Ca": "6 O at 2.29 to 2.59 Å [CaO₆ octahedron, uneven bonds, angles 80 to 109°]", "Mn1": "5 O at 2.09 to 2.24 Å [MnO₅ square pyramid]", "Mn2": "4 O at 2.00 to 2.34 Å and 1 Mn at 2.72 Å [MnO₄, with angles of 88 to 138°]", "As": "2 O at 1.81 and 1.82 Å (105° apart) and 1 As at 2.59 Å", "O1": "3 Mn (1 at 2.07, 1 at 2.10 and 1 at 2.34 Å) and 2 Ca at 2.40 and 2.42 Å", "O2": "1 As at 1.81 Å, 1 Mn at 2.13 Å (As–O–Mn 119°) and 2 Ca at 2.42 and 2.59 Å", "O3": "3 Mn (1 at 2.00, 1 at 2.09 and 1 at 2.10 Å) and 1 Ca at 2.29 Å", "O4": "1 As at 1.82 Å, 2 Mn at 2.12 and 2.24 Å and 1 Ca at 2.42 Å"}, "shortest_distances_of_other_pairs_Å": {"Ca–Mn": 3.12, "Ca–Ca": 3.57}, "lowest_mixture_of_other_formulas": [{"formula": "CaMn2O4", "space_group": "Pbcm", "share_of_atoms": 0.875, "formation_energy_eV_per_atom": -2.469}, {"formula": "As", "share_of_atoms": 0.125}], "energy_above_that_mixture_meV_per_atom": 163}, "notes_on_the_results": {"notes": ["A learned potential took the first steps in at least one of the crystal's relaxations, and DFT finished the one that gave this structure. No distortion of lower symmetry was looked for, except any that an order of spins or orbitals brings, so the crystal may be unstable against one.", "The crystal's relaxation began in space group C2/c with 16 atoms in the primitive cell, and didn't keep that symmetry.", "Occupations of the d shells' natural orbitals, out of 1 for each spin, with U = 1.7 eV on Mn: Mn1, majority 1.00, 0.99 × 2, 0.98, 0.97 and minority 0.12, 0.09, 0.04 × 3; Mn2, majority 1.00, 0.99 × 2, 0.98, 0.97 and minority 0.10, 0.08, 0.06, 0.05 × 2."]}, "run_times": {"relaxation_and_ground_state": ["The learned potential PET-OMat, first guess at the structure, which DFT may not use (16 atoms): 11 s on 4 vCPUs (AMD EPYC).", "r²SCAN+U single point, 2 runs (16 atoms, 60 k-points, spin-polarised): 21 to 23 s each on 4 vCPUs (AMD EPYC).", "r²SCAN+U single point, 71 runs (spin-polarised): from 6 s (16 atoms, 32 k-points, light settings) to 2.8 min (32 atoms, 224 k-points) on 16 vCPUs, summing to 43 min.", "r²SCAN+U search for the lowest filling of the orbitals (16 atoms, 18 k-points, spin-polarised, light settings): 42 s on 4 vCPUs (AMD EPYC).", "r²SCAN+U relaxation, 18 runs (spin-polarised): from 19 s (32 atoms, 24 k-points, 2 steps) to 4.0 min (32 atoms, 90 k-points, 11 steps) on 16 vCPUs, summing to 22 min.", "r²SCAN+U single point with band energies (32 atoms, 96 k-points, bands at 52 k-points, spin-polarised): 3.3 min on 16 vCPUs (Intel Xeon).", "r²SCAN+U single point with band energies (32 atoms, 96 k-points, bands at 28 k-points, spin-polarised): 4.5 min on 4 vCPUs (Intel Xeon).", "Together these used 18 vCPU-hours."]}}